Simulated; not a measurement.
{"formula": "CuAu6", "space_group": "P4/mmm", "property": "optical response and colour of a metal", "method": {"name": "r²SCAN", "program": "dft", "known_error": "In our tests on 21 metals, its reflectance near 633 nm missed the measured one by 4 percentage points in the median, but by 19 to 28 in copper, TiN and AuAl₂, and in an earlier test by 38 in VN."}, "notes": ["The spectrum is that of independent particles, without local fields or spin–orbit coupling. The free electrons' damping isn't calculated, but taken as 0.1 eV. The transitions between bands are smeared by 0.1 eV, and their lifetimes, which would smooth peaks and dips, are left out.", "A reflectance is a flat surface's at normal incidence, and the colour is that of its mirror reflection in daylight. They and ε are means over polarisations. The film is free-standing and has that mean ε, and the sunlight is AM1.5G. The sphere is far smaller than the wavelength, and a value for a range is a mean over photon energy.", "r²SCAN puts the filled d bands of Au too high, so any transitions from them begin too low, in a true metal by some tenths of an eV.", "The lowest plasmon is taken as the first energy at which ε₁ rises through zero with an ε₂ under 2, or under 5 if that zero is sharp."], "caution": "The crystal's structure or ground state is in some doubt; see the notes after the results.", "values": {"unscreened_plasma_energy_of_free_electrons_eV": 5.98, "polarisation_of_plasmon_and_onset": "none, as they are those of the mean ε", "lowest_plasmon_eV": null, "interband_onset_eV": null, "reflectance_percent": {"450 nm": 53, "550 nm": 60, "633 nm": 69, "650 nm": 72}, "permittivity_at_633_nm": {"ε1": -10, "ε2": 9.4}, "interband_ε2": {"0.5 eV": 82, "0.75 eV": 56, "1 eV": 47, "1.25 eV": 25, "1.5 eV": 13, "2 eV": 9.1, "3 eV": 7.5, "5 eV": 4.8}, "plasmonic_quality_−ε1/ε2_at_633_nm": 1.1, "colour_CIELAB": {"L*": 82, "a*": 3, "b*": 8, "C*": 8}, "sunlight_absorbed_by_an_opaque_piece_percent": 27, "daylight_through_a_10_nm_film_percent": 38, "width_of_hyperbolic_range_eV": 0.0, "absorption_of_a_small_sphere_in_water_um2_per_um3": {"400 to 700 nm": 27, "700 to 1350 nm": 2.8}, "mean_interband_ε2_from_800_to_2500_nm": 41}, "structure": {"cell": {"a": 3.97, "c": 8.023}, "sites": [["Cu", "1a", 0, 0, 0], ["Au", "1b", 0, 0, 0.5], ["Au", "1c", 0.5, 0.5, 0], ["Au", "4i", 0, 0.5, 0.2537]], "relaxed_in": "r²SCAN", "starting_structure": "a calculated one from the Alexandria database"}, "ground_state": {"method": "r²SCAN", "program": "dft", "energy_above_hull_meV_per_atom": 64, "magnetic_order": "none"}, "notes_on_the_results": {"notes": ["The mean ε₁ first rises through zero at 6.23 eV, but with an ε₂ of 3.8 that is too damped to count as a plasmon. With such a loss a zero counts only if its width is under a fifth of its energy, and this one's width is more than that energy. The mean ε has no plasmon up to 22 eV.", "The mean ε₂ of the transitions between bands is already over 1 at 0.3 eV, the lowest energy that is looked at, so no onset is given.", "At 633 nm, depending on the polarisation, it reflects 68% across c and 71% along c, a contrast of 3 points.", "The absorption of a small sphere of it in water has no strong, clear peak between 0.5 and 5 eV, but rises to 88 μm² per μm³ by 5 eV. The sphere's plasmon needs ε₁ near −3.5 and a small ε₂.", "From 6.00 eV to 6.26 eV, ε₁ is negative for one polarisation and positive for another. But to count as hyperbolic it has to be larger in size than ε₂ in both, and no such range is 0.05 eV wide. Within that stretch it comes nearest at 6.20 eV, where ε is −0.05 + 3.8i across c and 0.04 + 4.0i along c.", "The remaining notes are on the crystal's structure and ground state.", "Another structure of this formula, one from Alexandria in space group R-3m, lies 20 meV per atom below the crystal."]}, "run_times": {"this_property": ["r²SCAN single point with independent-particle optics (7 atoms, 486 k-points, 106 bands, k·p interpolation between the k-points): 2.1 min on 4 vCPUs (Intel Xeon)."]}}